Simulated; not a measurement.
{"formula": "C10H15N9Zn", "space_group": "P-1", "property": "Bader charges", "method": {"name": "r²SCAN+rVV10, with Bader's analysis of the density", "program": "our DFT code", "known_error": "In our tests on over 100 crystals, our DFT code's and VASP's mean charges of an element differed by 0.01 e in the median, and by about 0.3 e at most, in perchlorates, where our DFT code's match a calculation with all the electrons."}, "notes": ["Sites are numbered by element in the order of the structure's list, and are given only where an element's atoms differ by 0.05 e or more.", "A Bader charge is not an oxidation state: in a salt it's usually smaller, and in an alloy it also counts how the atoms share the space.", "Our own script averages the atoms' charges, and gives any maximum of the density on a bond between two like atoms of a non-metal or metalloid to those atoms.", "The remaining notes are on the crystal's structure and ground state.", "r²SCAN makes azides too stable beside N₂. So an azide can seem stable though the real one would release energy by giving off N₂.", "In a crystal of molecules, the gap in r²SCAN+rVV10 was typically 35 to 45% narrower than by G₀W₀ in our tests."], "structure": {"cell": {"a": 7.035, "b": 9.254, "c": 11.385, "alpha": 70.69, "beta": 73.88, "gamma": 71.43}, "sites": [["Zn", "2i", 0.2208, 0.1031, 0.2691], ["C", "2i", 0.0286, 0.2212, 0.8989], ["C", "2i", 0.0176, 0.5963, 0.6785], ["C", "2i", 0.0609, 0.0075, 0.8159], ["C", "2i", 0.0838, 0.2082, 0.5123], ["C", "2i", 0.151, 0.0885, 0.8591], ["C", "2i", 0.1787, 0.8657, 0.7735], ["C", "2i", 0.1856, 0.666, 0.6794], ["C", "2i", 0.1781, 0.7343, 0.1042], ["C", "2i", 0.256, 0.8222, 0.149], ["C", "2i", 0.3229, 0.3445, 0.3598], ["N", "2i", 0.0887, 0.8057, 0.7257], ["N", "2i", 0.1492, 0.2801, 0.377], ["N", "2i", 0.1392, 0.9477, 0.1893], ["N", "2i", 0.3031, 0.4491, 0.961], ["N", "2i", 0.3418, 0.33, 0.0369], ["N", "2i", 0.3911, 0.2058, 0.1111], ["N", "2i", 0.4001, 0.9386, 0.3807], ["N", "2i", 0.4739, 0.8067, 0.3696], ["N", "2i", 0.4517, 0.322, 0.6365], ["H", "2i", 0.0354, 0.8513, 0.4735], ["H", "2i", 0.0481, 0.4579, 0.2239], ["H", "2i", 0.0248, 0.2976, 0.5662], ["H", "2i", 0.0928, 0.289, 0.9324], ["H", "2i", 0.0826, 0.5036, 0.6281], ["H", "2i", 0.2152, 0.1207, 0.5478], ["H", "2i", 0.2726, 0.7006, 0.5834], ["H", "2i", 0.2837, 0.4369, 0.4092], ["H", "2i", 0.2788, 0.634, 0.0707], ["H", "2i", 0.3122, 0.0451, 0.8629], ["H", "2i", 0.2906, 0.578, 0.7383], ["H", "2i", 0.3373, 0.8177, 0.7856], ["H", "2i", 0.376, 0.3942, 0.259], ["H", "2i", 0.4168, 0.7903, 0.1527], ["H", "2i", 0.445, 0.2482, 0.3984]], "relaxed_in": "r²SCAN+rVV10", "starting_structure": "a measured one from the Crystallography Open Database"}, "values": {"mean_charges_e": {"Zn": 1.27, "C": 0.3, "N": -0.59, "H": 0.07}, "charges_of_unlike_sites_e": {"C1": -0.03, "C2": 0.33, "C3": 0.52, "C4": 0.3, "C5": -0.01, "C6": 0.73, "C7": 0.34, "C8": -0.03, "C9": 0.57, "C10": 0.31, "N1": -1.31, "N2": -1.11, "N3": -1.33, "N4": -0.14, "N5": -0.24, "N6": -0.4, "N7": -0.41, "N8": -0.25, "N9": -0.1, "H1": 0.03, "H2": 0.03, "H3": 0.01, "H4": 0.1, "H5": 0.04, "H6": 0.06, "H7": 0.06, "H8": 0.03, "H9": 0.12, "H10": 0.11, "H11": 0.1, "H12": 0.13, "H13": 0.03, "H14": 0.1, "H15": 0.04}, "mean_basin_volumes_Å3": {"Zn": 10.5, "C": 9.2, "N": 14.3, "H": 6.2}}, "ground_state": {"method": "r²SCAN+rVV10", "program": "our DFT code", "energy_above_hull_meV_per_atom": 258, "magnetic_order": "none"}, "notes_on_the_results": {"notes": ["The remaining notes are on the crystal's structure and ground state.", "Its volume ends 8% smaller than in the measured structure from which it began. The calculation leaves out thermal and zero-point expansion."]}, "run_times": {"this_property": ["Our DFT code, r²SCAN+rVV10 single point with Bader charges (70 atoms, 72 k-points): 31 s on 16 vCPUs (AMD EPYC)."]}}